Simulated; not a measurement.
{"formula": "SrY3Pt8", "space_group": "P3m1", "property": "Bader charges", "method": {"name": "r²SCAN, with Bader's analysis of the density", "program": "our DFT code", "known_error": "In our tests on over 100 crystals, our DFT code's and VASP's mean charges of an element differed by 0.01 e in the median, and by about 0.3 e at most, in perchlorates, where our DFT code's match a calculation with all the electrons."}, "notes": ["Sites are numbered by element in the order of the structure's list, and are given only where an element's atoms differ by 0.05 e or more.", "A Bader charge is not an oxidation state: in a salt it's usually smaller, and in an alloy it also counts how the atoms share the space.", "Our own script averages the atoms' charges, and gives any maximum of the density on a bond between two like atoms of a non-metal or metalloid to those atoms.", "Electrons between the atoms, as in an electride, count as an atom's unless the density has a maximum there.", "The values leave out spin–orbit coupling."], "structure": {"cell": {"a": 5.449, "c": 8.888}, "sites": [["Sr", "1a", 0, 0, 0], ["Y", "1a", 0, 0, 0.37], ["Y", "1b", "1/3", "2/3", 0.5024], ["Y", "1b", "1/3", "2/3", 0.8706], ["Pt", "1c", "2/3", "1/3", 0.4358], ["Pt", "1c", "2/3", "1/3", 0.9361], ["Pt", "3d", 0.4976, 0.5024, 0.1911], ["Pt", "3d", 0.8351, 0.1649, 0.6817]], "relaxed_in": "r²SCAN", "starting_structure": "a calculated one from the Alexandria database"}, "values": {"mean_charges_e": {"Sr": 1.32, "Y": 1.78, "Pt": -0.83}, "charges_of_unlike_sites_e": {"Pt1": -0.76, "Pt2": -0.76, "Pt3": -0.83, "Pt4": -0.88}, "mean_basin_volumes_Å3": {"Sr": 16.1, "Y": 14.9, "Pt": 21.0}}, "ground_state": {"method": "r²SCAN", "program": "our DFT code", "energy_above_hull_meV_per_atom": 110, "magnetic_order": "none"}, "run_times": {"this_property": ["Our DFT code, r²SCAN single point with Bader charges (12 atoms, 450 k-points): 76 s on 4 vCPUs (Intel Xeon)."]}}